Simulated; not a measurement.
{"material": "amorphous SiO₂/largely crystalline HfO₂ with an oxide layer of 50% Ge and 50% Li, at 3.6×10¹⁴ cations/cm²", "family": "thinner and thicker dipole layers between amorphous silica and largely crystalline hafnia", "design": {"dopant": "Li", "codopant": "Ge", "share": 50, "cations": 4}, "added_cations_1e14_per_cm2": {"Ge": 1.81, "Li": 1.81}, "method": "Learned potentials made this structure. NEP89 quenched the two films, and PET-MAD relaxed them, and then, with every mass set to 25 u, melted the middle of the stack at 5000 K, held it at 3200 K for 4.5 ps, cooled it to 1400 K in 9 ps and then to 100 K, and relaxed it. r²SCAN at 500 eV (PAW, Γ point, dipole correction) then relaxed it for up to 12 steps, towards 0.12 eV/Å. Atoms tagged 0 stayed where the potentials put them, and those tagged 2 moved as one body. The undoped stacks' and crystalline oxides' values were calculated beforehand in the DFT code, with the same PAW files. A threshold shift is the vacuum step of a blank, which is the same stack with a layer of HfO₂, less this stack's. The blank's layer has as many cations as this one. What HSE06 adds to the blank is taken from a blank with eight. No cell was tested for whether bonds still join the silica to the hafnia.", "check_against_measurements": "At this dose the method failed its check. With La, Al and Y, mean shifts from the blank were 0.165 V off, where predicting no shift gives 0.166, though the three came out in the measured order. From the stack with no layer, which wasn't the check's zero, they were 0.05 V off. The measured values were interpolated or scaled from other doses, and the other elements and quantities are unchecked at this one. No measured shift was compared for Ge. No measured shift was compared for Li.", "limits": "There is no silicon channel, gate metal or fixed charge, and the layer was put at the interface by hand. The potentials have no explicit long-range electrostatics. PET-MAD's energies favour large dipoles more than r²SCAN's do, so it probably exaggerates differences between layers. The slab's free faces can set its gap. The melt's height is fixed by an assumed volume for each oxide, which the added thickness mostly repeats.", "note": "This is one small glass. Its step scatters from glass to glass by 0.6 to 1.2 V, depending on the layer, so only the mean of many is a prediction. A state's shares are as the DFT code divides it among the atoms, and another division would give other shares.", "zero_of_the_shifts": "The blank only adds HfO₂ to HfO₂, which should shift nothing, yet its vacuum step lies 0.21 ± 0.05 V from that of the stack with no layer, for an unknown cause. So the zero of these shifts is unsure by about that much, and those from the blank were mostly more negative than the measured ones.", "threshold_shift_of_all_cells_V": {"mean": -0.476, "standard_error": 0.076, "cells": 126, "mean_from_the_stack_with_no_layer": -0.257}, "r2SCAN": {"vacuum_step_hafnia_less_silica_eV": -1.196, "slab_gap_eV": 4.537, "highest_filled_state_shares": {"O": 0.95, "Si": 0.0, "Hf": 0.05, "Li": 0.0, "Ge": 0.0}, "lowest_empty_state_shares": {"O": 0.4, "Si": 0.0, "Hf": 0.59, "Li": 0.0, "Ge": 0.0}, "threshold_shift_V": -0.207, "largest_force_left_eV_per_angstrom": 0.077, "dopants": {"Ge": {"effective_coordination_number": 3.92, "oxygen_bond_angstrom": 1.741, "share_of_its_oxygens_on_Si": 0.43, "share_of_its_oxygens_on_Hf": 0.57}, "Li": {"effective_coordination_number": 3.05, "oxygen_bond_angstrom": 1.955, "share_of_its_oxygens_on_Si": 0.17, "share_of_its_oxygens_on_Hf": 1.0}}, "Si_O_Si_bridges": 45, "oxygens_on_one_Si": 6, "O_O_bonds": 0}, "structure_from_the_learned_potentials": {"cell_angstrom": [10.5, 10.5, 27.0], "elements": "O O O Si O Si Si Si Si O O O Si O O Si O O Si O Si O O Si O Si O Si O Si O O O O O Si O O Si O Si O O O O O O Si O O O O O O O Si O Si Si Si Si O Si O O O O O Si O O O O Hf O Hf Hf O O O O O O O O O Hf Hf O O O Hf O Hf O O O O Hf O Hf O O O Hf O Hf Hf O O O O Hf Hf Hf O Hf Hf O Hf O O O Hf Hf Hf O O O Hf O Hf O O O O O O O O Hf O O O O Li O Li O Ge Ge O O", "tags": "101001111001011111000011000010001111110101010010000100011110101101010100221221221222211121211122222122112111212212211112111122121221112121111222111111111", "positions_angstrom": [[3.002, 5.248, 9.992], [8.64, 5.703, 7.396], [2.034, 9.774, 9.046], [5.654, 4.928, 6.587], [6.681, 10.021, 8.696], [6.406, 1.109, 8.95], [0.662, 4.002, 11.673], [3.715, 6.477, 10.782], [1.688, 4.851, 9.103], [6.353, 4.644, 8.033], [8.553, 8.902, 7.278], [1.564, 2.703, 12.077], [1.719, 0.686, 8.377], [8.026, 0.55, 11.939], [7.729, 5.69, 12.221], [8.953, 0.671, 10.632], [5.223, 1.261, 10.054], [10.491, 0.912, 11.194], [2.967, 1.622, 5.808], [2.766, 3.223, 5.497], [8.082, 9.222, 8.776], [2.188, 3.916, 7.866], [7.294, 7.998, 9.578], [1.604, 1.373, 11.144], [8.873, 7.211, 5.249], [7.969, 4.474, 8.243], [9.904, 9.843, 5.237], [2.728, 4.519, 6.451], [9.602, 3.826, 12.123], [0.227, 0.651, 5.778], [0.451, 7.987, 6.619], [4.494, 1.259, 5.315], [7.158, 3.053, 12.07], [9.21, 9.837, 9.726], [8.179, 4.426, 9.874], [3.033, 8.527, 9.04], [1.694, 1.739, 9.577], [5.312, 9.367, 11.187], [8.563, 2.838, 5.855], [3.036, 0.565, 11.513], [8.208, 5.837, 5.826], [7.901, 1.546, 9.598], [2.876, 1.287, 7.402], [5.486, 1.001, 12.658], [8.455, 3.114, 7.469], [5.592, 3.574, 5.721], [1.312, 5.307, 12.347], [9.53, 8.482, 6.065], [0.432, 0.506, 7.394], [6.58, 5.996, 5.778], [1.726, 0.815, 5.116], [2.776, 7.774, 10.456], [4.114, 5.325, 6.712], [0.811, 6.047, 8.405], [7.326, 1.817, 5.44], [8.284, 6.376, 13.62], [4.014, 6.309, 12.34], [4.703, 0.4, 11.346], [5.704, 8.328, 9.922], [1.43, 6.865, 7.153], [7.056, 1.565, 12.802], [1.761, 5.754, 6.002], [8.107, 4.264, 11.517], [0.628, 4.139, 10.071], [8.563, 4.352, 5.17], [5.192, 6.802, 10.204], [5.712, 1.647, 7.554], [4.587, 8.874, 8.838], [5.797, 2.002, 5.983], [9.8, 6.93, 13.339], [2.737, 7.598, 7.783], [9.898, 2.016, 5.474], [8.055, 2.964, 20.07], [9.529, 9.963, 21.455], [6.468, 9.933, 16.083], [9.531, 2.963, 21.455], [1.692, 8.213, 20.352], [8.99, 9.989, 16.15], [0.325, 4.711, 21.823], [2.805, 6.463, 20.067], [9.495, 7.814, 17.227], [5.526, 6.465, 19.874], [8.384, 1.214, 21.884], [3.133, 4.713, 21.882], [8.053, 6.466, 20.071], [4.153, 4.902, 17.595], [5.172, 3.016, 17.755], [2.699, 8.413, 16.323], [0.324, 8.214, 21.826], [6.785, 6.414, 16.425], [5.525, 9.963, 19.874], [5.282, 10.013, 17.755], [3.882, 10.184, 16.141], [0.362, 6.424, 17.796], [0.278, 2.962, 19.867], [5.573, 1.213, 21.83], [2.807, 2.963, 20.067], [8.384, 8.215, 21.884], [4.279, 2.962, 21.457], [4.102, 1.213, 18.168], [6.942, 1.214, 20.359], [3.132, 1.214, 21.88], [4.29, 7.919, 14.946], [1.359, 9.997, 16.219], [6.944, 4.714, 20.357], [1.361, 8.315, 18.224], [5.38, 6.483, 17.829], [10.429, 9.902, 17.653], [0.276, 9.962, 19.868], [6.621, 4.685, 18.294], [0.276, 6.464, 19.868], [8.385, 4.716, 21.883], [7.742, 8.32, 16.202], [6.94, 8.215, 20.36], [1.694, 4.712, 20.352], [1.355, 1.165, 18.267], [2.509, 4.471, 16.242], [2.645, 1.201, 16.729], [9.07, 2.913, 16.155], [4.276, 9.963, 21.458], [1.426, 4.568, 18.178], [6.536, 3.018, 16.322], [3.773, 2.807, 16.244], [7.81, 4.584, 16.518], [1.693, 1.214, 20.351], [9.529, 6.464, 21.455], [8.391, 5.13, 14.668], [5.574, 4.713, 21.828], [1.28, 2.721, 16.216], [4.277, 6.462, 21.458], [5.528, 2.962, 19.873], [7.854, 1.225, 16.337], [9.443, 4.88, 17.7], [0.717, 4.945, 15.036], [3.131, 8.213, 21.88], [6.704, 8.324, 18.175], [0.324, 1.214, 21.823], [6.652, 1.149, 18.114], [1.963, 7.42, 14.076], [9.368, 1.177, 17.919], [10.45, 2.918, 17.723], [2.804, 9.964, 20.068], [8.053, 9.964, 20.071], [5.572, 8.213, 21.833], [7.574, 7.668, 14.284], [5.153, 9.674, 14.686], [2.005, 6.526, 16.594], [9.828, 3.666, 14.576], [7.519, 1.478, 14.318], [0.765, 6.153, 13.792], [3.618, 6.655, 13.969], [4.148, 8.152, 17.734], [3.626, 5.124, 14.734]]}, "structure_after_r2SCAN": {"cell_angstrom": [10.5, 10.5, 27.0], "elements": "O O O Si O Si Si Si Si O O O Si O O Si O O Si O Si O O Si O Si O Si O Si O O O O O Si O O Si O Si O O O O O O Si O O O O O O O Si O Si Si Si Si O Si O O O O O Si O O O O Hf O Hf Hf O O O O O O O O O Hf Hf O O O Hf O Hf O O O O Hf O Hf O O O Hf O Hf Hf O O O O Hf Hf Hf O Hf Hf O Hf O O O Hf Hf Hf O O O Hf O Hf O O O O O O O O Hf O O O O Li O Li O Ge Ge O O", "tags": "101001111001011111000011000010001111110101010010000100011110101101010100221221221222211121211122222122112111212212211112111122121221112121111222111111111", "positions_angstrom": [[2.948, 5.237, 10.039], [8.64, 5.703, 7.396], [2.112, 9.792, 9.036], [5.654, 4.928, 6.587], [6.681, 10.021, 8.696], [6.37, 1.093, 8.949], [0.526, 3.994, 11.635], [3.653, 6.463, 10.849], [1.663, 4.839, 9.107], [6.353, 4.644, 8.033], [8.553, 8.902, 7.278], [1.488, 2.741, 12.05], [1.719, 0.686, 8.377], [7.915, 0.481, 11.907], [7.538, 5.593, 12.16], [8.886, 0.669, 10.637], [5.13, 1.213, 9.996], [10.409, 0.936, 11.225], [2.967, 1.622, 5.808], [2.766, 3.223, 5.497], [8.082, 9.222, 8.776], [2.188, 3.916, 7.866], [7.287, 8.004, 9.612], [1.516, 1.391, 11.143], [8.873, 7.211, 5.249], [7.969, 4.474, 8.243], [9.904, 9.843, 5.237], [2.728, 4.519, 6.451], [9.472, 3.749, 12.074], [0.227, 0.651, 5.778], [0.451, 7.987, 6.619], [4.494, 1.259, 5.315], [7.046, 2.972, 12.028], [9.201, 9.858, 9.718], [8.142, 4.397, 9.86], [3.061, 8.506, 9.038], [1.608, 1.735, 9.571], [5.22, 9.355, 11.182], [8.563, 2.838, 5.855], [2.928, 0.556, 11.498], [8.208, 5.837, 5.826], [7.849, 1.558, 9.613], [2.876, 1.287, 7.402], [5.335, 1.013, 12.591], [8.455, 3.114, 7.469], [5.592, 3.574, 5.721], [1.033, 5.378, 12.281], [9.53, 8.482, 6.065], [0.432, 0.506, 7.394], [6.58, 5.996, 5.778], [1.726, 0.815, 5.116], [2.762, 7.773, 10.456], [4.114, 5.325, 6.712], [0.811, 6.047, 8.405], [7.326, 1.817, 5.44], [7.897, 6.207, 13.642], [3.825, 6.303, 12.434], [4.591, 0.383, 11.295], [5.695, 8.273, 9.985], [1.43, 6.865, 7.153], [6.907, 1.483, 12.747], [1.761, 5.754, 6.002], [7.984, 4.186, 11.478], [0.563, 4.12, 10.031], [8.563, 4.352, 5.17], [5.175, 6.769, 10.369], [5.712, 1.647, 7.554], [4.634, 8.751, 8.828], [5.797, 2.002, 5.983], [9.416, 6.831, 13.556], [2.737, 7.598, 7.783], [9.898, 2.016, 5.474], [7.387, 2.676, 20.002], [8.861, 9.674, 21.386], [5.879, 9.703, 16.016], [8.863, 2.675, 21.386], [1.024, 7.924, 20.283], [8.398, 9.717, 16.097], [-0.343, 4.423, 21.754], [2.137, 6.174, 19.999], [8.865, 7.56, 17.211], [4.858, 6.176, 19.805], [7.716, 0.926, 21.815], [2.464, 4.425, 21.813], [7.385, 6.178, 20.003], [3.539, 4.634, 17.482], [4.573, 2.723, 17.668], [2.075, 8.096, 16.346], [-0.344, 7.925, 21.757], [6.23, 6.148, 16.386], [4.856, 9.675, 19.806], [4.658, 9.738, 17.688], [3.265, 9.857, 16.056], [-0.287, 6.14, 17.746], [-0.39, 2.674, 19.798], [4.905, 0.924, 21.762], [2.139, 2.675, 19.998], [7.716, 7.927, 21.815], [3.61, 2.674, 21.389], [3.462, 0.912, 18.09], [6.274, 0.926, 20.29], [2.463, 0.926, 21.812], [3.913, 7.446, 15.233], [0.747, 9.69, 16.176], [6.275, 4.426, 20.289], [0.738, 8.022, 18.156], [4.75, 6.226, 17.728], [9.812, 9.624, 17.592], [-0.392, 9.674, 19.8], [5.978, 4.394, 18.211], [-0.392, 6.175, 19.8], [7.717, 4.427, 21.814], [7.141, 8.068, 16.168], [6.272, 7.926, 20.292], [1.026, 4.423, 20.283], [0.721, 0.876, 18.192], [1.91, 4.159, 16.153], [2.028, 0.896, 16.654], [8.487, 2.685, 16.147], [3.608, 9.674, 21.39], [0.796, 4.275, 18.104], [5.939, 2.73, 16.227], [3.173, 2.501, 16.174], [7.201, 4.32, 16.448], [1.025, 0.925, 20.283], [8.861, 6.175, 21.386], [7.901, 4.917, 14.637], [4.905, 4.424, 21.759], [0.673, 2.427, 16.149], [3.608, 6.173, 21.389], [4.86, 2.674, 19.805], [7.292, 0.971, 16.293], [8.813, 4.637, 17.648], [0.256, 4.617, 14.842], [2.463, 7.925, 21.811], [6.061, 8.058, 18.096], [-0.344, 0.926, 21.754], [6.008, 0.895, 18.059], [1.628, 7.236, 14.144], [8.742, 0.906, 17.858], [9.85, 2.649, 17.667], [2.136, 9.675, 19.999], [7.385, 9.676, 20.002], [4.904, 7.925, 21.764], [7.062, 7.446, 14.243], [4.544, 9.252, 14.753], [1.337, 6.211, 16.52], [9.277, 3.411, 14.513], [7.307, 1.35, 14.271], [0.393, 5.995, 13.802], [3.252, 6.364, 14.046], [3.493, 7.895, 17.788], [3.061, 4.778, 14.628]]}, "run_times": ["melt and quench of 2 cells with the learned potential PET-MAD, 64 runs (153 atoms): 1,897 to 5,195 s each on 4 vCPUs (AMD EPYC, Intel Xeon).", "r²SCAN relaxation, 127 runs (153 atoms): 91 to 842 s each on 16 vCPUs (AMD EPYC, Intel Xeon).", "HSE06 single point, 4 runs (153 atoms): 380 to 517 s each on 16 vCPUs (AMD EPYC)."]}